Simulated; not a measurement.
{"formula": "La4B4Br5", "space_group": "C2/m", "property": "band gap", "method": {"name": "HSE06, without phonons or spin–orbit coupling", "program": "dft", "known_error": "In our tests HSE06 closed several narrow gaps, of up to 0.3 eV, and an optical one of 0.75 eV. A zero can also be false where the real crystal has a lower symmetry."}, "notes": ["The calculation keeps the crystal's symmetry, so it could miss a gap that needs orbitals or charges to order, or atoms to pair."], "values": {"band_gap_eV": 0.0}, "structure": {"cell": {"a": 18.247, "b": 4.296, "c": 19.122, "beta": 117.77}, "sites": [["La", "4i", 0.1157, 0, 0.3014], ["La", "4i", 0.1581, 0, 0.583], ["La", "4i", 0.3411, 0, 0.2248], ["La", "4i", 0.3722, 0, 0.8768], ["B", "4i", 0.1918, 0, 0.2136], ["B", "4i", 0.2734, 0, 0.3256], ["B", "8j", 0.233, 0.3154, 0.2702], ["Br", "2a", 0, 0, 0], ["Br", "2d", 0, 0.5, 0.5], ["Br", "4i", 0.0401, 0, 0.6666], ["Br", "4i", 0.22, 0, 0.9061], ["Br", "4i", 0.3332, 0, 0.5666], ["Br", "4i", 0.4955, 0, 0.1832]], "relaxed_in": "r²SCAN+rVV10", "starting_structure": "a measured one from the Crystallography Open Database"}, "ground_state": {"method": "r²SCAN+rVV10", "program": "dft", "energy_above_hull_meV_per_atom": 0, "band_gap_eV": 0.0, "magnetic_order": "none"}, "run_times": {"this_property": ["HSE06 single point with band energies (26 atoms, 24 k-points, bands at 11 k-points): 13 min on 32 vCPUs (AMD EPYC)."]}}